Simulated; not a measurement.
{"series": "A molecule parts over two of the surface's atoms (the etchant: HBr; the proton's relay: none; the surface: bare In₀.₅Ga₀.₅As(110); the atoms to which its halves are drawn: Ga and As; the earlier steps' gas: HBr)", "what_changes": "the number of earlier steps on that atom", "about": "These values are gathered from the members' own records, and the series may have further members that aren't given here. A pair of members is compared in the methods that have both. The methods disagree on it if two put it in opposite orders, each by more than any stated margin, and it's otherwise too close to tell if one is within that margin. Signs are counted likewise. A percentage is null where the mean size is within the margin. Agreement between methods doesn't show that they're right.", "quantities": [{"quantity": "the adsorption energy, in eV"}, {"quantity": "the reaction energy, in eV", "methods_and_checks": ["Plane-wave PAW DFT on slabs in VASP 6.6.1, with no zero-point terms. A learned potential proposed the structures, r²SCAN+rVV10 converged them, and any other method is a single point on those. This sort of step hasn't been checked against measurements. Where 17 saddles from the same search were set against experiments, mostly for small molecules on silicon and metals, r²SCAN+rVV10's energy from the gas was off by 0.38 eV on average (70% of their mean size), and too low in 16. These checks, and any counts of repeated searches, are from calculations in our DFT code, another code. The quickest 26 of 28 steps that were searched afresh in both codes had the same sort of outcome, though in one a search found only a part of the path. Their r²SCAN+rVV10 barriers and other energies differed by a mean 0.018 eV (under 2%), and by at most 0.05 eV but for two reaction energies (0.13 and 0.28 eV), whose searches probably found different products. The other 2 weren't compared. RPBE has no dispersion term, so can put a state that dispersion binds, as it does a large adsorbed molecule, far too high. The methods' agreement is therefore also counted without it."], "agreement": {"margin": 0.03, "all methods but RPBE": {"on_each_pair's_order": {"agree": 1, "disagree": 0}}, "all methods": {"on_each_pair's_order": {"agree": 0, "disagree": 0, "too_close_to_tell": 1}}, "HSE06-D3(BJ) against r²SCAN+rVV10": {"on_each_pair's_order": {"agree": 1, "disagree": 0}, "mean_difference": 0.005, "mean_absolute_difference_as_percent_of_the_mean_size": 6.0}, "rev-vdW-DF2 against r²SCAN+rVV10": {"on_each_pair's_order": {"agree": 1, "disagree": 0}, "mean_difference": 0.06, "mean_absolute_difference_as_percent_of_the_mean_size": 7.9}, "RPBE against r²SCAN+rVV10": {"on_each_pair's_order": {"agree": 0, "disagree": 0, "too_close_to_tell": 1}, "mean_difference": 0.465, "mean_absolute_difference_as_percent_of_the_mean_size": 61.6}}}]}